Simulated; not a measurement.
{"reaction": "[MoO₄]²⁻ + C₂H₄O₃ ⇌ [MoO₃(C₂H₂O₃)]²⁻ + H₂O", "what": "Exchange of hydroxide, oxide or water for C₂H₄O₃, to give Mo(VI) with 1 × glycolate, at a net charge of −2", "ligand": {"name": "glycolate", "as_a_neutral_molecule": "C₂H₄O₃", "SMILES_without_its_movable_protons,_and_with_its_donors_numbered": "[O-:1]CC([O-:2])=[O:3]"}, "about": "An equilibrium in water at 25 °C and infinite dilution, of the sort that decides what wet etches, cleans and polishes dissolve and keep in solution. A complex here has one central atom, and is given in its lowest form found, with whatever number of bound waters that has. Ions and ligands are crossed to fill series, so many of these species would really precipitate, polymerise or react further, or form too slowly to be seen, and none of that is considered.", "series": ["Exchange of hydroxide, oxide or water for C₂H₄O₃, to give M(VI) with 1 × glycolate, at a net charge of −2", "Exchange of hydroxide, oxide or water for L, with a charge of 0, to give Mo(VI) with 1 × L, at a net charge of −2", "Exchange of hydroxide, oxide or water for C₂H₄O₃, to give Mo(VI) with n × glycolate, at a net charge of −2", "Exchange of hydroxide, oxide or water for C₂H₄O₃, to give Mo(VI) with 1 × glycolate, at a net charge of q"], "method": {"solvent": "There are two models of the water, both inside a continuum. The fuller one gives each solute 12 explicit outer waters, beyond any that are bound to its centre. The other has no outer waters. The continuum has no hydrogen bonds, and hydrates small or highly charged ions too weakly, so without outer waters a reaction that neutralises charge is often too favourable by many powers of ten.", "structures": "The learned potential OrbMol-v2, with a cheap continuum and corrections from DFT, searched the number of bound waters, the donors, the protons' places, the shape and the conformation. The lowest forms were then relaxed in B3LYP-D4 by PySCF, in C-PCM water with SMD's radii, with def2-SVP on H to F, def2-TZVP on heavier atoms (less the main groups' f functions), and diffuse functions on N, chalcogens and halogens. They were ranked by their free energy in ωB97M-V, the main method, less 8 kJ/mol for each bound water, which is our estimate of its gain from outer waters. The lowest was given outer waters, as were any close second and any likely form with one or two more bound waters, which may last only among outer ones. The lowest of those was then taken, by that method and the potential's vibrations, or by DFT's own where those were in doubt. It's used in every method. The model with no outer waters uses the form from which that cluster was begun, which needn't be its own lowest. Except under its clusters, a species is described below as it is with no outer waters.", "outer_waters": "The learned potential searched about 250 arrangements of the outer waters on that form, and B3LYP-D4 relaxed the whole of the likeliest cluster in which the solute keeps its protons and ligands. Its vibrations are from one-sided differences of DFT's forces, less the potential's estimate of their anharmonic error. A solute X has the chemical potential of X(H₂O)₁₂, less that of (H₂O)₁₂ at a twelfth of the liquid's concentration. One minimum so stands for the liquid's many arrangements. Bound waters may come off as it relaxes, which leaves more than 12 outer ones, and those further ones are subtracted at water's own chemical potential. The solute's conformation isn't searched again among the waters, so it may keep an inner hydrogen bond that they would really open. A free ligand, or an ion with only water's ligands, usually has the mean of two or three independent searches. Any CCSD(T) value with outer waters is ωB97M-V's, plus what CCSD(T) changes in the reaction without them, in which each proton is for this counted as H₃O⁺ less H₂O. There is none if a species has another form among the waters.", "free_energies": "All methods share the terms for nuclear motion: a rigid rotor with B3LYP-D4's unscaled harmonic vibrations, from differences of its forces, with Grimme's free-rotor entropy for modes under about 100 cm⁻¹. Small imaginary wavenumbers, which waters' nearly free turns often give, count as real. The terms include the spin's multiplicity and the symmetry number, which for a complex and its clusters is that of its donors on the nearest ideal polyhedron, halved if it's chiral and its ligand isn't. A linear complex has the whole molecule's, if that is larger. Other forms, conformers and orbital degeneracy aren't counted. Solutes are at 1 mol/L, and water is the pure liquid.", "stand_ins": "So it searched again, with a closed-shell element standing in for the centre, for the forms and outer waters of [MoO₄]²⁻, and for the forms and outer waters of [MoO₃(C₂H₂O₃)]²⁻. DFT relaxed both results with the real element, and the second was taken if it was clearly lower or a new form.", "energies": "Final energies are single points by PySCF, in the def2-TZVPD basis with density fitting, in SMD's continuum of water at 25 °C, with SMD18's radii for Br and I and at least 2 Å for each metal. Elements past Kr have def2's scalar-relativistic core potentials, and there is no other relativity, no spin–orbit coupling and no counterpoise correction. The second continuum is C-PCM, with 1.2 times the van der Waals radii (1.32 Å for H, and at least 2.4 Å for metals) and no surface tensions. The values in a vacuum are on the same structures. There most ions with two or more negative charges don't bind their last electrons, which only the basis holds in. CCSD(T) is a composite estimate of its basis limit in a vacuum, with ωB97M-V's solvation energy added: Hartree–Fock in quadruple zeta, MP2's correlation extrapolated from triple and quadruple zeta (both by PySCF), and Psi4's DLPNO-CCSD(T) less its local MP2 in triple zeta, with its normal cut-offs, but for a tight one on pairs and looser ones on triples. The bases are jun-cc-pV(n+d)Z for H, B to F and Al to Cl, cc-pwCVnZ for the d block, and aug-cc-pwCVnZ less its highest diffuse shell for the heavier p block, with core potentials from Cu on. The d block's outer cores and the heavier p block's d shells are correlated, and other cores are frozen. On 14 small reactions of ours, the local approximation was 0.014 eV (0.6% of their mean size) from canonical CCSD(T) on average, and at most 0.04 eV (3%), and bound every complex a little too weakly. The local approximation can err more for a metal's oxo ions than for other species. On seven such reactions it was within 0.04 eV of canonical CCSD(T) for four, and off by 1.0, 2.2 and 2.3 powers of ten for the rest, the last being for HMnO₄'s pKa with no outer waters, which it puts at −2.0 against the canonical −4.3 (about 50% off).", "water": "With outer waters, a water molecule's chemical potential is the step from (H₂O)₁₂ to (H₂O)₁₃, by the means of about 16 searches of each. Without them, it's that of one molecule in the continuum, at 55.34 mol/L.", "properties": "Charges, spins and Wiberg's bond orders are of ωB97M-V's orbitals in SMD, in intrinsic atomic orbitals that are built on the free atoms' Hartree–Fock orbitals. The frontier levels are that calculation's too, where the lowest empty one is often a diffuse state, and the dipole is about the centre of mass.", "tests": "Of 464 species that were searched again with twice the starts, 13 came out over 14 kJ/mol lower with outer waters, which is 2.5 powers of ten in a constant, and 13 as much higher. The largest fall was 25 kJ/mol. Of 925 searches of outer waters on ions that had several, 1 ended over 25 kJ/mol above their middle one, or the lower of two. Such a stray is left out, but wouldn't be noticed in a complex with a ligand, which nearly always has only one. In 189 reactions with no outer waters, ωB97M-V/def2-QZVPPD was 2.9 kJ/mol from the main method on average (4.2% of their free energies' mean size). In 189 reactions with no outer waters, ωB97M-V by Psi4 was 0.9 kJ/mol from the main method on average (1.3% of their free energies' mean size).", "runs": "The runs below include those on rival forms, whose warnings needn't apply to the forms that are used."}, "results": [{"model": "with 12 outer waters", "equation": "[MoO₄]²⁻ + C₂H₄O₃ ⇌ [MoO₃(C₂H₂O₃)]²⁻ + H₂O", "known_error": "We found too few measured constants of this sort to check it. As a rough guide, this is the check of our binding constants. Against 553 binding constants that were measured, or follow from measured constants, ωB97M-V's values with 12 outer waters were 2.5 powers of ten off on average (50% of their mean size), with a mean error of +1.8.", "scatter": "Independent searches of one solute's outer waters scatter by about 6 kJ/mol, which here is a standard deviation of about 1.3 in the value.", "log₁₀ K of exchange": {"ωB97M-V": 3.0, "PBE0-D3(BJ)": 1.7, "r²SCAN-D4": 2.0, "CCSD(T)": 4.2}, "agreement": "The 4 methods agree in sign, and span 2.5, or 83% of ωB97M-V's value. They share the structures and the model of the water, whose errors aren't in that spread."}, {"model": "with no outer waters", "equation": "[MoO₄]²⁻ + C₂H₄O₃ ⇌ [MoO₃(C₂H₂O₃)]²⁻ + H₂O", "known_error": "We found too few measured constants of this sort to check it. As a rough guide, this is the check of our binding constants. Against 553 binding constants that were measured, or follow from measured constants, ωB97M-V's values with no outer waters were 9.3 powers of ten off on average (185% of their mean size), with a mean error of +9.3.", "log₁₀ K of exchange": {"ωB97M-V": 6.0, "PBE0-D3(BJ)": 5.4, "r²SCAN-D4": 6.3, "LC-ωPBE-D3(BJ)": 6.2, "CCSD(T)": 7.2}, "agreement": "The 5 methods agree in sign, and span 1.8, or 30% of ωB97M-V's value. They share the structures and the model of the water, whose errors aren't in that spread.", "in_another_continuum": {"ωB97M-V in C-PCM": 8.3}}], "free_energy's_parts_kJ_per_mol": {"ωB97M-V energy in a vacuum": -168.9, "ωB97M-V SMD solvation": 126.1, "B3LYP-D4 nuclear motion, with spin and symmetry": 8.8, "total with no outer waters": -34.1, "ωB97M-V change to the model with outer waters": 17.2, "total with 12 outer waters": -16.9}, "species": [{"species": "[MoO₄]²⁻", "spin": "singlet", "coordination_number": 4, "shape": "tetrahedral", "bonds_to_the_centre": [{"donor": "O", "B3LYP-D4_lengths_Å": [1.773, 1.773, 1.773, 1.774], "ωB97M-V_bond_orders": [1.31, 1.31, 1.31, 1.31]}], "ωB97M-V_charges_e": {"Mo": 1.81, "O, on average": -0.95}, "ωB97M-V_levels_eV": {"highest filled": -9.638, "lowest empty": 1.028}, "ωB97M-V_dipole_D": 0.01, "ωB97M-V_SMD_solvation_energy_kJ_per_mol": -935.3, "CCSD_T1_diagnostic": 0.0265, "B3LYP-D4_zero_point_energy_kJ_per_mol": 28.4, "B3LYP-D4_symmetric_stretch_of_the_bonds_to_the_centre_cm⁻¹": 895, "symmetry_number": 12, "searched": {"relaxations by the learned potential": 528, "constitutions ranked by DFT": 19, "forms that DFT began to relax": 13}, "its_clusters_with_outer_waters": [{"hydrogen_bonds_given_to_the_outer_waters": 0, "hydrogen_bonds_taken_from_them": 9, "ωB97M-V_charge_on_them_e": -0.6, "B3LYP-D4_bonds_to_the_centre_Å": {"O": [1.754, 1.773, 1.779, 1.782]}, "ωB97M-V_chemical_potential_less_that_with_no_outer_waters_kJ_per_mol": -24.2}, {"hydrogen_bonds_given_to_the_outer_waters": 0, "hydrogen_bonds_taken_from_them": 8, "ωB97M-V_charge_on_them_e": -0.53, "B3LYP-D4_bonds_to_the_centre_Å": {"O": [1.768, 1.772, 1.774, 1.775]}, "ωB97M-V_chemical_potential_less_that_with_no_outer_waters_kJ_per_mol": -25.8}, {"hydrogen_bonds_given_to_the_outer_waters": 0, "hydrogen_bonds_taken_from_them": 9, "ωB97M-V_charge_on_them_e": -0.59, "B3LYP-D4_bonds_to_the_centre_Å": {"O": [1.753, 1.766, 1.784, 1.785]}, "ωB97M-V_chemical_potential_less_that_with_no_outer_waters_kJ_per_mol": -27.0}]}, {"species": "C₂H₄O₃", "spin": "singlet", "the_ligands'_movable_protons_are_on": {"alcohol O": 1, "carboxyl O": 1}, "most_positive_proton": {"on": "O", "ωB97M-V_charge_e": 0.424, "B3LYP-D4_bond_length_Å": 0.982}, "ωB97M-V_most_negative_donor's_charge_e": -0.62, "ωB97M-V_levels_eV": {"highest filled": -10.455, "lowest empty": 0.948}, "ωB97M-V_dipole_D": 5.84, "ωB97M-V_SMD_solvation_energy_kJ_per_mol": -55.4, "CCSD_T1_diagnostic": 0.0144, "B3LYP-D4_zero_point_energy_kJ_per_mol": 174.5, "symmetry_number": 1, "searched": {"relaxations by the learned potential": 132, "constitutions ranked by DFT": 1, "forms that DFT began to relax": 4}, "its_clusters_with_outer_waters": [{"hydrogen_bonds_given_to_the_outer_waters": 2, "hydrogen_bonds_taken_from_them": 3, "ωB97M-V_charge_on_them_e": 0.04, "ωB97M-V_chemical_potential_less_that_with_no_outer_waters_kJ_per_mol": 9.9}, {"hydrogen_bonds_given_to_the_outer_waters": 2, "hydrogen_bonds_taken_from_them": 3, "ωB97M-V_charge_on_them_e": 0.03, "ωB97M-V_chemical_potential_less_that_with_no_outer_waters_kJ_per_mol": 11.9}, {"hydrogen_bonds_given_to_the_outer_waters": 2, "hydrogen_bonds_taken_from_them": 4, "ωB97M-V_charge_on_them_e": 0.0, "ωB97M-V_chemical_potential_less_that_with_no_outer_waters_kJ_per_mol": 14.1}]}, {"species": "[MoO₃(C₂H₂O₃)]²⁻", "spin": "singlet", "coordination_number": 5, "shape": "distorted trigonal bipyramidal", "opposite_each_other": ["O and carboxyl O of C₂H₂O₃"], "bonds_to_the_centre": [{"donor": "alcohol O of C₂H₂O₃", "B3LYP-D4_lengths_Å": [1.969], "ωB97M-V_bond_orders": [0.62]}, {"donor": "carboxyl O of C₂H₂O₃", "B3LYP-D4_lengths_Å": [2.339], "ωB97M-V_bond_orders": [0.22]}, {"donor": "O", "B3LYP-D4_lengths_Å": [1.747, 1.747, 1.747], "ωB97M-V_bond_orders": [1.45, 1.45, 1.48]}], "ωB97M-V_charges_e": {"Mo": 1.82, "C₂H₂O₃": -1.34, "O, on average": -0.83}, "ωB97M-V_levels_eV": {"highest filled": -9.527, "lowest empty": 0.979}, "ωB97M-V_dipole_D": 5.05, "ωB97M-V_SMD_solvation_energy_kJ_per_mol": -833.9, "CCSD_T1_diagnostic": 0.0242, "B3LYP-D4_zero_point_energy_kJ_per_mol": 139.5, "symmetry_number": 1, "searched": {"relaxations by the learned potential": 352, "constitutions ranked by DFT": 64, "forms that DFT began to relax": 18}, "B3LYP-D4_harmonic_wavenumbers_cm⁻¹": "73 81 136 148 198 246 288 328 337 380 519 553 575 716 824 831 912 939 1016 1123 1237 1331 1410 1438 1618 3009 3056", "B3LYP-D4_atoms_Å": "Mo 0.000 0.000 0.000; O -0.836 -1.741 -0.383; C -1.010 -2.317 -1.650; C -0.476 -1.400 -2.747; O 0.023 -0.309 -2.318; O -0.548 -1.744 -3.945; H -2.080 -2.512 -1.848; H -0.480 -3.285 -1.716; O -0.233 -0.196 1.721; O 1.725 0.200 -0.193; O -0.840 1.481 -0.393", "its_clusters_with_outer_waters": [{"hydrogen_bonds_given_to_the_outer_waters": 0, "hydrogen_bonds_taken_from_them": 7, "ωB97M-V_charge_on_them_e": -0.45, "B3LYP-D4_bonds_to_the_centre_Å": {"alcohol O of C₂H₂O₃": [1.978], "carboxyl O of C₂H₂O₃": [2.298], "O": [1.742, 1.744, 1.753]}, "ωB97M-V_chemical_potential_less_that_with_no_outer_waters_kJ_per_mol": -5.6}], "the_first_cluster's_B3LYP-D4_atoms_Å": "Mo 0.000 0.000 0.000; O 0.376 -1.570 -1.143; C 0.368 -1.584 -2.549; C 0.024 -0.207 -3.090; O -0.252 0.652 -2.189; O 0.035 0.020 -4.318; H -0.376 -2.308 -2.929; H 1.357 -1.882 -2.939; O 0.311 -0.920 1.449; O 1.136 1.334 0.067; O -1.632 0.577 0.193; O -1.161 4.239 -4.775; H -1.747 3.985 -5.503; H -0.367 3.655 -4.868; O 4.199 -1.841 1.018; H 3.528 -2.380 0.538; H 4.118 -0.931 0.639; O 2.497 -1.109 3.090; H 1.677 -1.059 2.545; H 3.177 -1.415 2.443; O -0.811 4.565 -0.360; H -1.135 4.017 -1.124; H -1.217 5.435 -0.485; O 0.958 2.540 -4.654; H 1.658 2.510 -5.323; H 0.586 1.620 -4.612; O 4.502 1.795 -2.293; H 5.173 2.492 -2.242; H 3.631 2.272 -2.273; O 3.877 0.756 0.222; H 4.193 1.072 -0.655; H 2.913 0.948 0.214; O 2.049 2.947 -2.087; H 1.614 2.373 -1.421; H 1.596 2.775 -2.942; O 2.190 -3.345 -0.173; H 1.510 -2.710 -0.514; H 2.458 -3.861 -0.948; O 3.094 1.528 3.601; H 2.871 0.579 3.430; H 2.493 1.796 4.311; O -2.033 2.980 1.602; H -1.612 3.608 0.973; H -1.931 2.113 1.156; O -1.742 2.971 -2.350; H -1.188 2.158 -2.374; H -1.600 3.411 -3.219"}], "run_times": ["a search by a learned potential (OrbMol-v2, with a cheap continuum), with single points by B3LYP-D4 in C-PCM water in PySCF, 3 runs (3 to 14 atoms): 18 to 80 s each on 8 vCPUs (AMD EPYC).", "relaxation of the likeliest forms by B3LYP-D4 in C-PCM water, in PySCF, 4 runs (3 to 9 atoms): 17 to 101 s each on 4 vCPUs (AMD EPYC).", "a search by a learned potential (OrbMol-v2, with a cheap continuum), with single points and forces by B3LYP-D4 in C-PCM water in PySCF, 2 runs (14 to 20 atoms): 142 to 619 s each on 8 vCPUs (AMD EPYC, Intel Xeon).", "relaxation of the likeliest forms by B3LYP-D4 in C-PCM water, in PySCF, 4 runs (11 to 17 atoms): 102 to 545 s each on 8 vCPUs (AMD EPYC, Intel Xeon).", "a search by a learned potential (OrbMol-v2, with a cheap continuum and a closed-shell stand-in for the centre), with single points by B3LYP-D4 in C-PCM water in PySCF (11 atoms): 65 s on 8 vCPUs (AMD EPYC).", "a search by a learned potential (OrbMol-v2, with a cheap continuum and a closed-shell stand-in for the centre), with single points and forces by B3LYP-D4 in C-PCM water in PySCF, 2 runs (14 to 20 atoms): 167 to 646 s each on 8 vCPUs (AMD EPYC).", "vibrations by B3LYP-D4 in C-PCM water, in PySCF, 4 runs (3 to 11 atoms): 5 to 682 s each on 4 vCPUs (AMD EPYC).", "def2-TZVPD single points in PySCF, in four functionals in SMD water, and in ωB97M-V also in C-PCM and a vacuum, 8 runs (3 to 11 atoms): 11 to 366 s each on 4 vCPUs (AMD EPYC).", "a search for forms with more bound waters by a learned potential (OrbMol-v2, with a cheap continuum), with single points by B3LYP-D4 in C-PCM water in PySCF, 2 runs (11 to 17 atoms): 34 to 72 s each on 8 vCPUs (AMD EPYC).", "a search of outer waters by a learned potential (OrbMol-v2, with a cheap continuum), 7 runs (41 to 47 atoms): 532 to 880 s each on 32 vCPUs (AMD EPYC, Intel Xeon).", "relaxation with outer waters by B3LYP-D4 in C-PCM water, in PySCF, 11 runs (41 to 47 atoms): 409 to 1,471 s each on 16 vCPUs (AMD EPYC, Intel Xeon).", "a search of outer waters by a learned potential (OrbMol-v2, with a cheap continuum), with a closed-shell stand-in for the centre, 4 runs (41 to 47 atoms): 423 to 1,235 s each on 32 vCPUs (AMD EPYC, Intel Xeon).", "vibrations with outer waters by B3LYP-D4 in C-PCM water, in PySCF, 8 runs (41 to 47 atoms): 1,362 to 2,309 s each on 32 vCPUs (AMD EPYC, Intel Xeon).", "def2-TZVPD single points in PySCF, in three functionals in SMD water, 7 runs (41 to 47 atoms): 509 to 947 s each on 16 vCPUs (AMD EPYC, Intel Xeon)."]}